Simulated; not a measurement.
{"formula": "LiZnN", "space_group": "F-43m", "property": "phonon spectrum", "method": {"name": "harmonic phonons by finite displacements in r²SCAN", "program": "The DFT code for the forces and phonopy 4.13 for the interpolation, with our own scripts for the force constants and sums", "known_error": "In our tests of r²SCAN on insulators without moments, the highest optical frequency at Γ, without any longitudinal shift, was typically 1.3% from the measured one (91 crystals) and the entropy at 298 K 1.2% (62), with nine in ten within about 6 and 4%, but one soft polar mode was 30% too low."}, "notes": ["The force constants are from frozen waves at 11 distinct wavevectors, on a superlattice that is at least 16 Å across.", "The LO–TO splitting is from Born charges and ε∞ found by perturbation theory with r²SCAN.", "The optical frequencies at Γ are without the shift of the longitudinal modes.", "The sums over the modes are given whether or not the crystal survives to each temperature, and leave out anharmonicity and thermal expansion.", "An instability between the calculated wavevectors could be missed, as could a weak one to a uniform strain.", "The Debye temperature is that of a Debye spectrum with the same mean frequency, and can lie far from the usual one, which rests on the sound waves.", "The dispersion's lines are in the reciprocal axes of the conventional cell, and run from Γ up to the wave that doubles the primitive cell. A point with * is interpolated, which is least sure for the lowest branches, and can make a real mode imaginary. At ζ = 0 the longitudinal modes have their shift for that direction."], "caution": "The crystal's structure or ground state is in some doubt; see the notes after the results.", "structure": {"cell": {"a": 4.863}, "sites": [["Li", "4a", 0, 0, 0], ["Zn", "4b", 0.5, 0.5, 0.5], ["N", "4c", 0.25, 0.25, 0.25]], "relaxed_in": "r²SCAN", "starting_structure": "a measured one from the Crystallography Open Database"}, "values": {"has_imaginary_modes": false, "highest_frequency_cm-1": 614, "optical_frequencies_at_gamma_cm-1": [344, 344, 344, 482, 482, 482], "highest_longitudinal_frequency_at_gamma_cm-1": 614, "frequencies_at_zone_boundary_cm-1": {"X": [116, 116, 127, 438, 438, 485, 485, 538, 539], "L": [160, 160, 226, 383, 383, 473, 473, 500, 552]}, "dispersion_cm-1": {"(ζ, 0, 0)": {"ζ = 0": [0, 0, 0, 344, 344, 407, 482, 482, 614], "ζ = 1/4*": [61, 61, 123, 363, 363, 404, 484, 484, 610], "ζ = 1/2": [97, 97, 184, 400, 400, 423, 484, 484, 604], "ζ = 3/4*": [113, 113, 159, 430, 430, 482, 485, 485, 579], "ζ = 1": [116, 116, 127, 438, 438, 485, 485, 538, 539]}, "(ζ, ζ, 0)": {"ζ = 0": [0, 0, 0, 344, 344, 407, 482, 482, 614], "ζ = 1/4": [82, 112, 150, 354, 382, 419, 478, 484, 607], "ζ = 1/2": [115, 162, 200, 386, 453, 459, 474, 490, 567], "ζ = 3/4": [121, 141, 162, 424, 480, 480, 489, 515, 528], "ζ = 1": [116, 116, 127, 438, 438, 485, 485, 538, 539]}, "(ζ, ζ, ζ)": {"ζ = 0": [0, 0, 0, 344, 344, 407, 482, 482, 614], "ζ = 1/8*": [67, 67, 97, 351, 351, 415, 481, 481, 613], "ζ = 1/4*": [119, 119, 172, 368, 368, 438, 479, 479, 599], "ζ = 3/8*": [150, 150, 214, 380, 380, 474, 475, 475, 571], "ζ = 1/2": [160, 160, 226, 383, 383, 473, 473, 500, 552]}}, "density_of_states": {"bin_width_cm-1": 40, "percent_of_modes": [0, 1, 7, 16, 8, 2, 0, 0, 1, 7, 11, 18, 19, 6, 4, 1]}, "mean_frequency_cm-1": 364, "mean_frequency_by_element_cm-1": {"Li": 464, "Zn": 173, "N": 456}, "debye_temperature_of_the_mean_frequency_K": 699, "widest_gap_cm-1": 118, "branch_groups": [{"branches": 3, "range_cm-1": [0, 226], "kinetic_energy_percent": {"Zn": 92}}, {"branches": 6, "range_cm-1": [344, 614], "kinetic_energy_percent": {"N": 49, "Li": 47}}], "zero_point_energy_meV_per_atom": 67.7, "vibrational_free_energy_meV_per_atom": {"50 K": 68, "100 K": 66, "200 K": 59, "298 K": 44, "600 K": -37, "1000 K": -201}, "vibrational_entropy_J_per_K_mol_atoms": {"50 K": 0.9, "100 K": 4.0, "200 K": 11.1, "298 K": 17.9, "600 K": 32.8, "1000 K": 45.0}, "isochoric_heat_capacity_J_per_K_mol_atoms": {"50 K": 2.5, "100 K": 6.8, "200 K": 14.5, "298 K": 18.9, "600 K": 23.2, "1000 K": 24.3}, "isochoric_specific_heat_at_298_K_J_per_g_K": 0.658, "mean_on_site_force_constant_N_per_m": {"Li": 91, "Zn": 148, "N": 177}, "rms_displacement_along_one_axis_at_298_K_Å": {"Li": 0.098, "Zn": 0.077, "N": 0.068}, "rms_displacement_along_one_axis_at_0_K_Å": {"Li": 0.076, "Zn": 0.042, "N": 0.053}}, "ground_state": {"method": "r²SCAN", "program": "dft", "energy_above_hull_meV_per_atom": 0, "magnetic_order": "none"}, "notes_on_the_results": {"notes": ["The zone's boundary is listed only where a wave doubles the cell. The softest mode there has 92% of its kinetic energy on Zn, and moves the atoms mostly across the wavevector. Zn moves furthest.", "The remaining notes are on the crystal's structure and ground state.", "Learned potentials relaxed some other structures of this formula and put them higher, and DFT didn't calculate them, so one may still be lower.", "At its size, the gap in r²SCAN is typically 20 to 40% too narrow, by our tests, and can be under half the real one."]}, "run_times": {"this_property": ["r²SCAN single point, 8 runs: from 4 s (3 atoms, 1,024 k-points) to 13 s (6 atoms, 512 k-points) on 4 vCPUs (AMD EPYC), summing to 82 s.", "r²SCAN single point, 29 runs: from 7 s (12 atoms, 256 k-points) to 16 s (24 atoms, 128 k-points) on 16 vCPUs (AMD EPYC), summing to 5.7 min.", "r²SCAN DFPT permittivity and Born charges with their ground state (3 atoms, 9×9×9 k-mesh, 14×14×14 k-mesh for the density and further k-points of its own for the field's response): 11 s on 4 vCPUs (AMD EPYC).", "phonopy, phonon spectrum and thermal properties from given force constants (3 atoms): 2 s on 4 vCPUs (AMD EPYC).", "phonopy, phonon density of states from given force constants (3 atoms): 3 s on 4 vCPUs (AMD EPYC).", "phonopy, phonon dispersion from given force constants (3 atoms): 2 s on 4 vCPUs (AMD EPYC).", "Together these used 98 vCPU-minutes."]}}